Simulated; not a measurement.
{"material": "amorphous Si₇₈C₂₂ at 2.515 g/cm³", "nominal_atomic_percent": {"C": 22.0, "Si": 78.0}, "how_its_cells_were_made": "Learned potentials (NEPs) cooled 6 melts of about 100 atoms (starting temperature 3000 to 3300 K) at 6.6 to 29 K/ps, at the stated density. Of several coolings of each, the amorphous one of lowest energy was annealed by the learned potential PET-MAD. The amorphous ones were 5 from the NEP fitted to PBEsol. VASP, in r²SCAN+rVV10 without spin, then relaxed each glass's atoms at 0 K. Springs hindered gas molecules from forming while it was hot. The density is an input. So fast a quench leaves far more dangling bonds than a real film has, and the composition may really crystallise or unmix.", "remarks": ["Some of these results are doubtful; see the notes after them."], "cells": 5, "density": {"method": "It's an input.", "g_per_cm3": 2.51}, "pressure": {"method": "The static pressure at that density, in r²SCAN+rVV10 by our DFT code.", "known_error": "It was within 1.5 GPa of VASP's in 19 films. It depends on the quench, and isn't a prediction of a deposited film's stress.", "gpa": -2.6}, "thermal_conductivity": {"method": "Calculated by the harmonic theory of Allen and Feldman, in r²SCAN+rVV10 without spin, by our plane-wave PAW DFT code. That relaxed each cell's atoms again at its volume, to 0.003 eV/Å, and found its force constants by perturbation theory, at 500 eV and the k-point (¼, ¼, ¼). They were interpolated to 4×4×4 wavevectors, with the long-ranged forces of the Born charges. Those forces are left out in cells 1, 2, 3 and 5, where the filled and empty levels at that k-point, which may be a defect's, lie within 0.5 eV, and the levels there are smeared by 0.05 eV. A mode's diffusivity sums its couplings to the others by the heat flux, and we gave that sum's delta function a Gaussian's standard deviation of 1.2 to 1.3 meV, which is four spacings of the lower half of the modes. The modes have Bose–Einstein statistics, and the structure is frozen at every temperature. Anharmonicity, the long free paths of sound waves, any electrons' heat and a film's interfaces are left out.", "known_error": "It failed its check, and can read far too low. For 17 films of silicon nitride, silicon and carbon at room temperature, it gave a median 0.7 of the measured value, and 0.4 to 1.0 for eight in ten. It told them apart no better than one constant does. Hydrogenated silicon came out at a third of the measured value, and a bulk diamond-like carbon at under a tenth. Three carbon films read 0.8 to 1.5 at room temperature, and 0.4 to 0.9 at 100 K.", "numerical_tests": "In tests on ten networks' cells, more k-points moved the value at 300 K by 1% or less, and the Born charges' forces by up to 3%. Twice the atoms raised silicon's by 11%. VASP's force constants, with our own sum, agreed within about 1% in one cell.", "cautions": ["Some of these results are doubtful; see the notes after them."], "at_300_k_w_per_m_k": 0.765, "its_standard_error_over_the_cells": 0.02, "by_cell_at_300_k_w_per_m_k": {"1": 0.726, "2": 0.747, "3": 0.792, "4": 0.81, "5": 0.752}, "thermal_diffusivity_at_300_k_mm2_per_s": 0.414, "by_temperature_w_per_m_k": {"100 K": 0.403, "150 K": 0.566, "200 K": 0.665, "250 K": 0.726, "300 K": 0.765, "400 K": 0.81, "500 K": 0.833, "600 K": 0.846}, "notes_on_the_results": {"cautions": ["In every cell, halving or doubling the Gaussian changes the value at 100 K by 12 to 18%."]}}, "minimum_thermal_conductivity": {"method": "Cahill and Pohl's formula, for comparison, with the speeds of sound from Voigt's averages of VASP's r²SCAN+rVV10 elastic constants. For those a learned potential proposed how the ions follow a strain.", "known_error": "For 17 films, the value at 300 K was a median 0.75 of the measured one, and 0.55 to 1.5 for eight in ten. It told them apart no better than one constant does.", "longitudinal_and_transverse_speeds_km_per_s": [8.24, 5.0], "at_300_k_w_per_m_k": 1.2, "at_high_temperature_w_per_m_k": 1.6}, "thermodynamics": {"method": "Our harmonic sums over the same r²SCAN+rVV10 modes of our DFT code, at constant volume.", "known_error": "They weren't checked against measurements. They leave out anharmonicity, expansion, the glass transition and the configurational entropy.", "heat_capacity_j_per_g_k": {"100 K": 0.247, "150 K": 0.419, "200 K": 0.556, "250 K": 0.66, "300 K": 0.736, "400 K": 0.834, "500 K": 0.891, "600 K": 0.925}, "vibrational_entropy_at_300_k_j_per_k_and_mole_of_atoms": 16.2, "zero_point_energy_mev_per_atom": 75.4}, "vibrations": {"method": "Our sums over the same harmonic r²SCAN+rVV10 modes and Allen–Feldman diffusivities of our DFT code, with the cells pooled. A participation ratio is 1 where all atoms share a mode's energy equally.", "known_error": "They weren't checked against measurements. In four cells of various glasses, VASP's wavenumbers agreed within about 5 cm⁻¹ (root mean square). So small a cell describes the lowest band poorly, and overstates a localised mode's participation ratio.", "columns": ["per cent of the modes", "their mean diffusivity in mm²/s", "per cent of the conductivity at 300 K", "their mean participation ratio at Γ", "per cent of the infrared intensity at Γ, by the Born charges of cell 4"], "by_wavenumber_per_cm": {"0 to 50": [0.2, 4.595, 3.0, null, 0.0], "50 to 100": [2.0, 1.807, 11.8, 0.22, 0.5], "100 to 150": [7.0, 0.684, 15.4, 0.36, 0.7], "150 to 200": [10.3, 0.539, 17.5, 0.43, 0.9], "200 to 250": [8.5, 0.523, 13.6, 0.45, 0.7], "250 to 300": [8.0, 0.497, 11.5, 0.45, 1.2], "300 to 350": [8.6, 0.418, 9.8, 0.44, 1.3], "350 to 400": [8.3, 0.325, 7.0, 0.43, 1.6], "400 to 450": [9.5, 0.228, 5.2, 0.36, 1.7], "450 to 500": [9.7, 0.153, 3.3, 0.31, 2.6], "500 to 550": [5.7, 0.078, 0.9, 0.19, 1.8], "550 to 600": [1.9, 0.026, 0.1, 0.07, 1.4], "600 to 650": [2.9, 0.026, 0.1, 0.06, 8.5], "650 to 700": [4.1, 0.034, 0.2, 0.09, 14.3], "700 to 750": [4.8, 0.041, 0.3, 0.09, 23.6], "750 to 800": [3.7, 0.042, 0.2, 0.08, 19.1], "800 to 850": [3.2, 0.035, 0.1, 0.07, 13.9], "850 to 900": [1.1, 0.013, 0.0, 0.04, 5.5], "900 to 950": [0.5, 0.003, 0.0, 0.02, 0.6]}}, "notes_on_the_results": {"remarks": ["1 of the 6 melts ended with crystallites or stacked layers, and is left out."]}, "run_times": ["r²SCAN+rVV10 relaxation, perturbation theory and Allen–Feldman sums in our DFT code, 4 runs (100 atoms): 512 to 1,308 s each on 16 vCPUs (AMD EPYC, Intel Xeon).", "r²SCAN+rVV10 relaxation, perturbation theory with a field and Allen–Feldman sums in our DFT code (100 atoms): 737 s on 16 vCPUs (AMD EPYC)."]}